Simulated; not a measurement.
{"material": "amorphous SiO₂/largely crystalline HfO₂ with an oxide layer of 50% Ba and 50% W", "family": "dipole layers between amorphous silica and largely crystalline hafnia", "design": {"dopant": "Ba", "codopant": "W", "share": 50}, "added_cations_1e14_per_cm2": {"Ba": 3.63, "W": 3.63}, "method": "Learned potentials made this structure. NEP89 quenched the two films, and PET-MAD relaxed them, and then, with every mass set to 25 u, melted the middle of the stack at 5000 K, held it at 3200 K for 4.5 ps, cooled it to 1400 K in 9 ps and then to 100 K, and relaxed it. r²SCAN at 500 eV (PAW, Γ point, dipole correction) then relaxed it for up to 12 steps, towards 0.12 eV/Å. Atoms tagged 0 stayed where the potentials put them, and those tagged 2 moved as one body. The undoped stacks' and crystalline oxides' values were calculated beforehand in the DFT code, with the same PAW files. A threshold shift is the vacuum step of a blank, which is the same stack with a layer of HfO₂, less this stack's.", "check_against_measurements": "This method missed its check: for six elements, differences between mean shifts were 0.32 V off, where 0.25 was allowed and predicting no change gives 0.44. That supports a large change's direction, and not its size. The other quantities are unchecked. No measured shift was compared for Ba. No measured shift was compared for W.", "limits": "There is no silicon channel, gate metal or fixed charge, and the layer was put at the interface by hand. The potentials have no explicit long-range electrostatics. PET-MAD's energies favour large dipoles more than r²SCAN's do, so it probably exaggerates differences between layers. The slab's free faces can set its gap. The melt's height is fixed by an assumed volume for each oxide, which the added thickness mostly repeats.", "note": "This is one small glass. Its step scatters from glass to glass by 0.6 to 1.2 V, depending on the layer, so only the mean of many is a prediction. A state's shares are as the DFT code divides it among the atoms, and another division would give other shares.", "zero_of_the_shifts": "The blank only adds HfO₂ to HfO₂, which should shift nothing, yet its vacuum step lies 0.26 ± 0.05 V from that of the stack with no layer, for an unknown cause. So the zero of these shifts is unsure by about that much, and those from the blank were mostly more negative than the measured ones.", "threshold_shift_of_all_cells_V": {"mean": -0.804, "standard_error": 0.086, "cells": 128, "mean_from_the_stack_with_no_layer": -0.54}, "r2SCAN": {"vacuum_step_hafnia_less_silica_eV": -0.348, "slab_gap_eV": 3.305, "highest_filled_state_shares": {"O": 0.92, "Si": 0.0, "Hf": 0.03, "Ba": 0.05, "W": 0.0}, "lowest_empty_state_shares": {"O": 0.38, "Si": 0.0, "Hf": 0.07, "Ba": 0.0, "W": 0.54}, "threshold_shift_V": -1.244, "largest_force_left_eV_per_angstrom": 0.047, "dopants": {"Ba": {"effective_coordination_number": 5.6, "oxygen_bond_angstrom": 2.704, "share_of_its_oxygens_on_Si": 0.22, "share_of_its_oxygens_on_Hf": 0.44}, "W": {"effective_coordination_number": 4.39, "oxygen_bond_angstrom": 1.818, "share_of_its_oxygens_on_Si": 0.0, "share_of_its_oxygens_on_Hf": 0.61}}, "Si_O_Si_bridges": 46, "oxygens_on_one_Si": 4, "O_O_bonds": 0}, "structure_from_the_learned_potentials": {"cell_angstrom": [10.5, 10.5, 30.0], "elements": "O O O Si O Si O Si O O O Si Si O Si O Si O O Si O O O Si Si O O O Si Si O Si O Si O Si O Si O Si O O Si O Si O O O O Si O O O O O O O O O O Si O Si O Si O O O O O Si O O O O O Hf O Hf Hf Hf Hf O O O O Hf O O Hf O O Hf O O Hf O O Hf O O O Hf O O O O Hf O Hf Hf O O O Hf O Hf O Hf O Hf O O Hf O O O O O O O O O O Hf Hf O Hf O Hf O O Hf O O O O Ba Ba O O O Ba O O Ba O O O W O O O O W W W O", "tags": "000101100101110000010110110111000110101010011011010010101100001101010001111121112211212122222212221121112121221222111212111222212112112122122112111111111111111111111111", "positions_angstrom": [[5.747, 2.725, 7.519], [1.735, 3.892, 5.55], [0.318, 4.396, 7.697], [6.292, 3.087, 8.96], [6.294, 5.914, 7.379], [4.489, 4.001, 11.013], [0.615, 3.833, 10.327], [0.259, 4.372, 6.069], [9.318, 0.576, 5.288], [7.594, 5.604, 12.006], [5.131, 6.697, 5.283], [9.675, 8.767, 11.074], [0.32, 4.992, 9.237], [2.948, 4.009, 10.711], [8.843, 1.992, 5.949], [10.344, 5.91, 5.666], [7.461, 5.685, 8.481], [9.013, 8.357, 5.928], [1.593, 8.544, 7.652], [6.513, 9.164, 10.968], [6.5, 4.325, 5.328], [5.608, 9.033, 9.642], [8.126, 9.107, 10.68], [5.953, 2.95, 5.93], [1.506, 7.895, 9.125], [6.134, 7.842, 11.872], [3.918, 0.04, 8.515], [9.458, 5.593, 10.034], [9.166, 5.824, 11.644], [4.196, 8.951, 8.862], [9.634, 3.344, 5.459], [9.035, 6.769, 6.13], [1.346, 0.962, 8.321], [1.694, 3.283, 11.468], [4.831, 2.594, 11.807], [6.416, 5.857, 5.75], [0.194, 8.501, 9.848], [2.049, 9.017, 6.17], [6.619, 1.886, 9.994], [10.226, 0.905, 8.352], [6.794, 6.446, 9.769], [4.352, 7.884, 7.622], [3.193, 3.701, 6.278], [1.356, 6.272, 9.201], [6.319, 6.32, 11.315], [0.735, 9.336, 5.312], [2.95, 8.349, 9.783], [5.021, 5.396, 11.715], [9.304, 1.963, 7.518], [6.204, 1.672, 11.566], [8.743, 6.346, 7.703], [9.842, 10.011, 7.625], [1.539, 1.642, 11.321], [4.4, 3.028, 5.365], [9.667, 7.373, 11.958], [3.531, 5.275, 6.759], [5.152, 4.018, 9.574], [1.912, 3.758, 12.98], [7.236, 1.981, 5.614], [2.794, 10.474, 6.277], [9.833, 9.723, 6.025], [7.792, 6.409, 5.175], [0.021, 1.028, 11.4], [7.131, 2.307, 12.684], [3.943, 6.858, 6.385], [9.83, 0.991, 9.913], [7.516, 4.09, 8.798], [9.836, 4.86, 12.724], [2.828, 7.73, 5.572], [3.059, 2.506, 7.4], [2.815, 0.906, 7.63], [6.117, 0.046, 11.756], [3.961, 2.745, 19.18], [9.767, 1.974, 12.424], [9.234, 5.451, 21.023], [2.211, 5.492, 20.947], [0.452, 5.613, 24.395], [8.882, 3.704, 17.361], [9.192, 4.028, 19.497], [2.05, 8.999, 19.15], [2.203, 8.278, 23.29], [7.45, 5.614, 24.395], [2.616, 9.875, 17.282], [0.295, 7.929, 19.144], [7.452, 6.866, 22.811], [7.335, 7.924, 19.106], [9.201, 8.277, 23.293], [4.554, 10.386, 15.026], [7.449, 4.142, 23.007], [5.698, 3.026, 23.297], [0.45, 9.393, 23.007], [9.199, 4.466, 24.822], [7.452, 0.362, 24.401], [7.449, 1.616, 22.819], [9.278, 0.277, 20.773], [0.451, 0.361, 24.401], [5.706, 9.715, 24.822], [2.201, 4.464, 24.824], [0.56, 1.259, 20.639], [8.833, 2.284, 15.149], [7.454, 9.395, 23.004], [7.387, 10.358, 19.351], [7.505, 6.608, 20.732], [7.386, 2.677, 19.21], [5.696, 1.658, 24.773], [9.05, 9.862, 17.307], [2.199, 6.906, 24.762], [0.406, 6.603, 20.688], [5.701, 6.909, 24.765], [3.95, 5.614, 24.393], [5.709, 4.104, 19.441], [3.947, 4.141, 23.005], [9.199, 9.713, 24.825], [9.202, 1.656, 24.773], [8.684, 3.23, 13.478], [9.143, 7.998, 21.123], [2.215, 4.054, 19.489], [2.198, 1.654, 24.775], [9.242, 9.344, 19.192], [5.698, 4.468, 24.819], [3.935, 1.51, 20.729], [5.715, 2.73, 21.169], [6.37, 2.043, 16.095], [2.199, 3.024, 23.3], [0.45, 6.866, 22.81], [3.951, 6.866, 22.809], [2.203, 9.712, 24.82], [6.061, 4.336, 17.301], [9.203, 6.907, 24.767], [0.518, 10.42, 19.028], [2.126, 8.004, 21.053], [0.451, 1.614, 22.818], [2.438, 0.196, 20.454], [5.82, 8.032, 21.142], [9.199, 3.026, 23.298], [3.947, 6.662, 20.681], [3.948, 1.615, 22.817], [5.704, 8.278, 23.29], [0.478, 2.65, 19.215], [3.953, 0.361, 24.4], [3.955, 9.394, 23.006], [9.155, 2.756, 21.143], [7.489, 1.402, 20.693], [0.451, 4.141, 23.008], [2.242, 8.679, 14.591], [2.141, 4.095, 17.32], [7.503, 5.194, 19.272], [7.152, 10.199, 15.737], [0.085, 1.492, 16.88], [2.356, 7.191, 17.772], [7.388, 4.424, 14.796], [2.197, 2.734, 21.166], [1.595, 6.379, 13.347], [4.087, 8.345, 19.424], [2.045, 1.063, 15.097], [3.832, 3.052, 14.812], [3.954, 5.275, 19.153], [0.436, 5.17, 19.16], [5.381, 0.133, 20.485], [5.896, 9.14, 19.367], [3.266, 5.706, 15.346], [0.616, 6.056, 15.758], [10.365, 9.967, 11.921], [5.554, 9.432, 17.676], [7.358, 3.52, 16.352], [2.081, 5.81, 16.679], [2.893, 10.039, 15.502], [5.676, 5.512, 20.952]]}, "structure_after_r2SCAN": {"cell_angstrom": [10.5, 10.5, 30.0], "elements": "O O O Si O Si O Si O O O Si Si O Si O Si O O Si O O O Si Si O O O Si Si O Si O Si O Si O Si O Si O O Si O Si O O O O Si O O O O O O O O O O Si O Si O Si O O O O O Si O O O O O Hf O Hf Hf Hf Hf O O O O Hf O O Hf O O Hf O O Hf O O Hf O O O Hf O O O O Hf O Hf Hf O O O Hf O Hf O Hf O Hf O O Hf O O O O O O O O O O Hf Hf O Hf O Hf O O Hf O O O O Ba Ba O O O Ba O O Ba O O O W O O O O W W W O", "tags": "000101100101110000010110110111000110101010011011010010101100001101010001111121112211212122222212221121112121221222111212111222212112112122122112111111111111111111111111", "positions_angstrom": [[5.747, 2.725, 7.519], [1.735, 3.892, 5.55], [0.318, 4.396, 7.697], [6.288, 3.086, 8.96], [6.294, 5.914, 7.379], [4.563, 3.996, 11.08], [0.744, 3.811, 10.303], [0.259, 4.372, 6.069], [9.318, 0.576, 5.288], [7.701, 5.646, 12.012], [5.131, 6.697, 5.283], [9.723, 8.794, 11.062], [0.385, 4.974, 9.247], [3.005, 4.109, 10.928], [8.843, 1.992, 5.949], [10.344, 5.91, 5.666], [7.461, 5.685, 8.481], [9.013, 8.357, 5.928], [1.593, 8.544, 7.652], [6.562, 9.174, 10.944], [6.5, 4.325, 5.328], [5.64, 9.041, 9.624], [8.173, 9.118, 10.651], [5.953, 2.95, 5.93], [1.54, 7.893, 9.124], [6.193, 7.859, 11.858], [3.918, 0.04, 8.515], [9.539, 5.58, 10.043], [9.27, 5.862, 11.648], [4.218, 8.957, 8.863], [9.634, 3.344, 5.459], [9.035, 6.769, 6.13], [1.346, 0.962, 8.321], [1.744, 3.219, 11.521], [4.927, 2.575, 11.823], [6.416, 5.857, 5.75], [0.237, 8.514, 9.836], [2.049, 9.017, 6.17], [6.622, 1.845, 9.928], [10.226, 0.905, 8.352], [6.839, 6.451, 9.772], [4.352, 7.884, 7.622], [3.193, 3.701, 6.278], [1.407, 6.27, 9.184], [6.411, 6.331, 11.333], [0.735, 9.336, 5.312], [2.979, 8.351, 9.782], [5.148, 5.385, 11.74], [9.304, 1.963, 7.518], [6.29, 1.666, 11.524], [8.743, 6.346, 7.703], [9.842, 10.011, 7.625], [1.671, 1.586, 11.207], [4.4, 3.028, 5.365], [9.728, 7.415, 11.949], [3.531, 5.275, 6.759], [5.126, 3.981, 9.592], [1.885, 3.584, 13.068], [7.236, 1.981, 5.614], [2.794, 10.474, 6.277], [9.833, 9.723, 6.025], [7.792, 6.409, 5.175], [0.135, 1.026, 11.348], [7.325, 2.327, 12.508], [3.943, 6.858, 6.385], [9.852, 0.98, 9.906], [7.516, 4.09, 8.798], [9.973, 4.911, 12.705], [2.828, 7.73, 5.572], [3.059, 2.506, 7.4], [2.815, 0.906, 7.63], [6.183, 0.046, 11.742], [4.001, 2.589, 18.941], [9.971, 2.074, 12.317], [9.3, 5.319, 20.785], [2.265, 5.347, 20.731], [0.503, 5.469, 24.17], [8.973, 3.596, 17.18], [9.259, 3.899, 19.284], [2.105, 8.875, 18.953], [2.254, 8.134, 23.065], [7.501, 5.47, 24.17], [2.703, 9.75, 17.093], [0.352, 7.807, 18.933], [7.503, 6.722, 22.586], [7.357, 7.758, 18.862], [9.252, 8.133, 23.068], [4.666, 10.329, 14.887], [7.5, 3.998, 22.782], [5.749, 2.882, 23.072], [0.501, 9.248, 22.782], [9.25, 4.322, 24.597], [7.503, 0.218, 24.176], [7.5, 1.472, 22.594], [9.346, 0.159, 20.556], [0.502, 0.217, 24.176], [5.756, 9.57, 24.597], [2.252, 4.32, 24.6], [0.621, 1.13, 20.432], [8.953, 2.226, 15.001], [7.504, 9.251, 22.779], [7.447, 10.18, 19.188], [7.552, 6.47, 20.509], [7.439, 2.508, 18.951], [5.747, 1.514, 24.548], [9.115, 9.752, 17.113], [2.25, 6.762, 24.538], [0.464, 6.476, 20.464], [5.752, 6.765, 24.54], [4.0, 5.47, 24.168], [5.757, 3.956, 19.236], [3.998, 3.997, 22.78], [9.25, 9.569, 24.6], [9.253, 1.512, 24.548], [8.822, 3.25, 13.401], [9.182, 7.862, 20.887], [2.268, 3.908, 19.286], [2.249, 1.51, 24.551], [9.312, 9.225, 18.994], [5.749, 4.324, 24.594], [3.99, 1.366, 20.512], [5.77, 2.59, 20.929], [6.516, 1.851, 15.9], [2.25, 2.88, 23.075], [0.501, 6.721, 22.585], [4.002, 6.722, 22.584], [2.254, 9.568, 24.595], [6.074, 4.137, 17.087], [9.254, 6.763, 24.542], [0.584, 10.297, 18.823], [2.183, 7.86, 20.828], [0.501, 1.47, 22.593], [2.492, 0.062, 20.253], [5.872, 7.888, 20.914], [9.25, 2.882, 23.074], [3.998, 6.515, 20.46], [3.999, 1.471, 22.593], [5.754, 8.134, 23.066], [0.532, 2.526, 19.011], [4.004, 0.217, 24.175], [4.006, 9.25, 22.781], [9.19, 2.624, 20.915], [7.543, 1.267, 20.468], [0.502, 3.997, 22.783], [2.415, 8.548, 14.374], [2.199, 3.913, 17.091], [7.545, 5.039, 19.065], [7.256, 9.941, 15.535], [0.19, 1.351, 16.694], [2.396, 7.075, 17.606], [7.456, 4.323, 14.68], [2.255, 2.6, 20.944], [1.828, 6.245, 13.209], [4.144, 8.199, 19.202], [2.125, 0.911, 14.91], [3.934, 2.917, 15.02], [4.0, 5.133, 18.917], [0.512, 5.056, 18.906], [5.402, -0.008, 20.224], [5.939, 8.984, 19.138], [3.356, 5.607, 15.254], [0.697, 5.942, 15.563], [10.408, 9.993, 11.912], [5.622, 9.299, 17.448], [7.443, 3.353, 16.206], [2.119, 5.676, 16.544], [3.009, 9.915, 15.318], [5.716, 5.367, 20.731]]}, "run_times": ["melt and quench of 2 cells with the learned potential PET-MAD, 64 runs (168 atoms): 2,217 to 6,016 s each on 4 vCPUs (AMD EPYC, Intel Xeon).", "r²SCAN relaxation, 128 runs (168 atoms): 144 to 1,282 s each on 16 vCPUs (AMD EPYC, Intel Xeon).", "HSE06 single point, 4 runs (168 atoms): 447 to 1,241 s each on 16 vCPUs (AMD EPYC, Intel Xeon)."]}